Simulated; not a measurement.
{"formula": "Ac2ReO5", "space_group": "I4/m", "property": "refractive index and optical absorption", "method": {"name": "r²SCAN by independent particles, moved to HSE06's gap, without excitons, local fields, phonons or spin–orbit coupling", "program": "dft", "known_error": "In our tests on 54 crystals with direct gaps over 1.2 eV, it missed the refractive index measured below the gap by 3% on average, while Abbe numbers were about a quarter too high, and absorption near the edge was often only half the measured."}, "notes": ["If p, d or f levels of Re form a band edge, spin–orbit coupling mixes them, which can brighten a weak or forbidden transition, though not one that parity forbids.", "The onsets share the error of HSE06's gap. In our tests on 25 oxides of early transition metals to which it gave 2 to 4 eV, HSE06 missed the measured gap, mostly an edge of absorption, by 0.4 eV on average, and was usually too wide.", "Coordinates of k are in the reciprocal axes of the conventional cell.", "The remaining notes are on the crystal's structure and ground state.", "The gap in r²SCAN is typically 20 to 30% too narrow, by our tests.", "With spin–orbit coupling a gap in r²SCAN is usually too narrow, so it needn't be nearer the real one than the gap without."], "caution": "Some of these results are doubtful; see the notes after them.", "structure": {"cell": {"a": 9.166, "c": 6.22}, "sites": [["Ac", "8h", 0.1087, 0.3166, 0], ["Re", "4e", 0, 0, 0.3183], ["O", "4d", 0, 0.5, 0.25], ["O", "16i", 0.0917, 0.8176, 0.2447]], "relaxed_in": "r²SCAN", "starting_structure": "a guess, made by putting other elements into another crystal's structure, and relaxing or resizing it with learned potentials"}, "values": {"refractive_index_at_long_wavelengths": 2.22, "electronic_permittivity": 4.95, "refractive_index_at_589_nm": 2.36, "refractive_index_at_589_nm_by_polarisation": {"across c": 2.31, "along c": 2.47}, "birefringence_at_long_wavelengths": 0.152, "birefringence_at_589_nm": 0.163, "abbe_number": null, "onset_of_direct_absorption_at_1_per_μm_eV": 2.26, "onset_above_band_gap_eV": 0.05, "onset_of_direct_absorption_at_10_per_μm_eV": 3.95, "direct_absorption_at_589_nm_per_μm": 0, "efficiency_of_an_ideal_solar_cell_0.5_μm_thick_by_direct_absorption_percent": 13.7}, "ground_state": {"method": "r²SCAN", "program": "dft", "energy_above_hull_meV_per_atom": 0, "magnetic_order": "none"}, "notes_on_the_results": {"notes": ["Every transition is moved up by 0.88 eV, which makes the least direct gap 2.23 eV, as in HSE06. The band gap in HSE06 is 2.21 eV, and without phonons nothing is absorbed between the two.", "The transition across r²SCAN's least direct gap, at a point near k = (0.48, 0.47, 0.45), is forbidden or nearly so: its Kane energy 2|p|²/m is under 0.01 eV. The first transition at that point whose mean Kane energy is 1 eV or more lies 1.88 eV higher.", "The polarisations' onsets lie close together: their spread, from where one reaches 1 per μm to where all do, is 0.01 eV.", "Up to 9 eV, the mean ε₂, smoothed by 0.1 eV, has peaks of 0.56 at 2.5 eV, 8.2 at 4.2 eV, 4.1 at 6.2 eV and 3.7 at 7.4 eV.", "The mean index rises by 0.0135 from 656 to 486 nm, for an Abbe number of 100.7, which doesn't count, since the crystal absorbs at or near those wavelengths.", "Sunlight (AM1.5G) offers 10.5 mA/cm² above the band gap of 2.21 eV, of which a film 500 nm thick on a mirror, with no reflection at its front, absorbs 7.9. With only the radiative loss of a perfect absorber with that gap, a film's efficiency would be 13.7%.", "Spin–orbit coupling, which is left out, narrows the least direct gap by 0.17 eV, and may move the onsets by as much. The absorption at 589 nm could then be much stronger."]}, "run_times": {"this_property": ["HSE06 single point with band energies (16 atoms, 81 k-points, bands at 7 k-points): 29 s on 32 vCPUs (AMD EPYC).", "r²SCAN single point with independent-particle optics, 2 runs (16 atoms, 81 k-points): 17 s (1 k-point for the optics, 80 empty bands) and 7.2 min (112 empty bands, k·p interpolation between the k-points) on 4 vCPUs (AMD EPYC).", "Together these used 45 vCPU-minutes."]}}